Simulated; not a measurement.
{"formula": "Zr5Pb3Si", "space_group": "P6_3/mcm", "property": "shifts of the vibrations at Γ with pressure", "method": {"name": "harmonic modes at Γ, from force constants by perturbation theory in r²SCAN, in cells with 2% less and more volume, with the shape and atoms relaxed", "program": "The DFT code, with our own scripts for the modes and their slopes", "known_error": "In our only test on a metal, Sb, the slope was nearly twice the measured one, while in 14 insulators without moments, half of 62 measured slopes, all under 10 cm⁻¹ per GPa, were met within 0.4."}, "notes": ["A Grüneisen parameter is −d ln ν/d ln V, and a slope is that times the frequency over the bulk modulus, both at zero pressure and 0 K.", "In our tests, two codes' Grüneisen parameters differed by up to 0.15 for lines above 170 cm⁻¹, and mostly by up to 0.4 for those from 90 to 150, and none under 90 was compared. For a line near 90 cm⁻¹ that pressure softens fast, they were −5.9 and −4.4.", "In our tests on 20 non-magnetic metals in r²SCAN, 1.5 times the k-points along each axis changed the highest line's Grüneisen parameter by 3% or less in 18, and by 10 and 14% in the other two.", "The k-points can move a metal's low modes far: in our tests a denser mesh raised one by half in one metal, and made a large imaginary one real in another.", "The vibrations are calculated without spin–orbit coupling, which can shift them with such heavy atoms."], "caution": "Some of these results are doubtful; see the notes after them.", "structure": {"cell": {"a": 8.78, "c": 5.939}, "sites": [["Zr", "4d", "1/3", "2/3", 0], ["Zr", "6g", 0.2543, 0, 0.25], ["Pb", "6g", 0.6054, 0, 0.25], ["Si", "2b", 0, 0, 0]], "relaxed_in": "r²SCAN", "starting_structure": "a calculated one from the Materials Project"}, "values": {"highest_mode_slope_cm-1_per_GPa": 3.3, "highest_mode_gruneisen_parameter": 1.0, "least_gruneisen_parameter_of_modes_from_50_cm-1": 0.5, "modes": [{"frequency_cm-1": 56, "symmetry": "B1u", "allowed_in": "neither Raman nor infrared", "gruneisen_parameter": 0.5, "slope_cm-1_per_GPa": 0.3, "kinetic_energy_and_motion": "Zr 48%, Pb 41%"}, {"frequency_cm-1": 66, "symmetry": "E2u", "allowed_in": "neither Raman nor infrared", "gruneisen_parameter": 1.4, "slope_cm-1_per_GPa": 0.9, "kinetic_energy_and_motion": "Pb 82%, Zr 17%"}, {"frequency_cm-1": 75, "symmetry": "E1g", "allowed_in": "Raman", "gruneisen_parameter": 1.2, "slope_cm-1_per_GPa": 0.8, "kinetic_energy_and_motion": "Pb 82%, Zr 18%"}, {"frequency_cm-1": 78, "symmetry": "E2g", "allowed_in": "Raman", "gruneisen_parameter": 1.5, "slope_cm-1_per_GPa": 1.1, "kinetic_energy_and_motion": "Pb 74%, Zr 26%"}, {"frequency_cm-1": 81, "symmetry": "A2g", "allowed_in": "neither Raman nor infrared", "gruneisen_parameter": 1.5, "slope_cm-1_per_GPa": 1.1, "kinetic_energy_and_motion": "Pb 73%, Zr 27%"}, {"frequency_cm-1": 82, "symmetry": "E1u", "allowed_in": "infrared", "gruneisen_parameter": 1.8, "slope_cm-1_per_GPa": 1.4, "kinetic_energy_and_motion": "Pb 68%, Zr 29%"}, {"frequency_cm-1": 95, "symmetry": "B2u", "allowed_in": "neither Raman nor infrared", "gruneisen_parameter": 1.5, "slope_cm-1_per_GPa": 1.3, "kinetic_energy_and_motion": "Pb 73%, Zr 27%"}, {"frequency_cm-1": 95, "symmetry": "B2g", "allowed_in": "neither Raman nor infrared", "gruneisen_parameter": 1.2, "slope_cm-1_per_GPa": 1.0, "kinetic_energy_and_motion": "Pb 90%"}, {"frequency_cm-1": 102, "symmetry": "A1g", "allowed_in": "Raman", "gruneisen_parameter": 1.4, "slope_cm-1_per_GPa": 1.3, "kinetic_energy_and_motion": "Pb 90%"}, {"frequency_cm-1": 104, "symmetry": "E2g", "allowed_in": "Raman", "gruneisen_parameter": 1.6, "slope_cm-1_per_GPa": 1.5, "kinetic_energy_and_motion": "Pb 85%"}, {"frequency_cm-1": 115, "symmetry": "A2u", "allowed_in": "infrared", "gruneisen_parameter": 2.5, "slope_cm-1_per_GPa": 2.6, "kinetic_energy_and_motion": "Zr 59%, Pb 34%"}, {"frequency_cm-1": 121, "symmetry": "E1u", "allowed_in": "infrared", "gruneisen_parameter": 1.8, "slope_cm-1_per_GPa": 2.0, "kinetic_energy_and_motion": "Zr 73%, Pb 17%"}, {"frequency_cm-1": 124, "symmetry": "B1u", "allowed_in": "neither Raman nor infrared", "gruneisen_parameter": 1.9, "slope_cm-1_per_GPa": 2.2, "kinetic_energy_and_motion": "Pb 58%, Zr 30%"}, {"frequency_cm-1": 128, "symmetry": "B1g", "allowed_in": "neither Raman nor infrared", "gruneisen_parameter": 1.7, "slope_cm-1_per_GPa": 2.0, "kinetic_energy_and_motion": "Zr 100%"}, {"frequency_cm-1": 128, "symmetry": "E2u", "allowed_in": "neither Raman nor infrared", "gruneisen_parameter": 2.2, "slope_cm-1_per_GPa": 2.6, "kinetic_energy_and_motion": "Zr 77%, Pb 16%"}, {"frequency_cm-1": 134, "symmetry": "A2u", "allowed_in": "infrared", "gruneisen_parameter": 1.7, "slope_cm-1_per_GPa": 2.1, "kinetic_energy_and_motion": "Zr 89%"}, {"frequency_cm-1": 145, "symmetry": "E1g", "allowed_in": "Raman", "gruneisen_parameter": 2.0, "slope_cm-1_per_GPa": 2.7, "kinetic_energy_and_motion": "Zr 97%"}, {"frequency_cm-1": 155, "symmetry": "E2g", "allowed_in": "Raman", "gruneisen_parameter": 2.1, "slope_cm-1_per_GPa": 3.0, "kinetic_energy_and_motion": "Zr 89%"}, {"frequency_cm-1": 158, "symmetry": "A2g", "allowed_in": "neither Raman nor infrared", "gruneisen_parameter": 2.0, "slope_cm-1_per_GPa": 2.9, "kinetic_energy_and_motion": "Zr 79%, Pb 21%"}, {"frequency_cm-1": 159, "symmetry": "B2g", "allowed_in": "neither Raman nor infrared", "gruneisen_parameter": 2.2, "slope_cm-1_per_GPa": 3.2, "kinetic_energy_and_motion": "Zr 90%"}, {"frequency_cm-1": 160, "symmetry": "E1u", "allowed_in": "infrared", "gruneisen_parameter": 2.0, "slope_cm-1_per_GPa": 3.0, "kinetic_energy_and_motion": "Zr 69%, Pb 30%"}, {"frequency_cm-1": 161, "symmetry": "B2u", "allowed_in": "neither Raman nor infrared", "gruneisen_parameter": 2.1, "slope_cm-1_per_GPa": 3.2, "kinetic_energy_and_motion": "Zr 73%, Pb 27%"}, {"frequency_cm-1": 164, "symmetry": "E2g", "allowed_in": "Raman", "gruneisen_parameter": 1.7, "slope_cm-1_per_GPa": 2.6, "kinetic_energy_and_motion": "Zr 84%, Pb 16%"}, {"frequency_cm-1": 166, "symmetry": "E2u", "allowed_in": "neither Raman nor infrared", "gruneisen_parameter": 1.6, "slope_cm-1_per_GPa": 2.4, "kinetic_energy_and_motion": "Zr 98%"}, {"frequency_cm-1": 172, "symmetry": "E1g", "allowed_in": "Raman", "gruneisen_parameter": 1.59, "slope_cm-1_per_GPa": 2.5, "kinetic_energy_and_motion": "Zr 85%, Pb 15%"}, {"frequency_cm-1": 174, "symmetry": "E2g", "allowed_in": "Raman", "gruneisen_parameter": 1.9, "slope_cm-1_per_GPa": 3.1, "kinetic_energy_and_motion": "Zr 87%"}, {"frequency_cm-1": 177, "symmetry": "E1u", "allowed_in": "infrared", "gruneisen_parameter": 1.82, "slope_cm-1_per_GPa": 3.0, "kinetic_energy_and_motion": "Zr 71%, Pb 29%"}, {"frequency_cm-1": 178, "symmetry": "A1g", "allowed_in": "Raman", "gruneisen_parameter": 1.76, "slope_cm-1_per_GPa": 2.9, "kinetic_energy_and_motion": "Zr 90%"}, {"frequency_cm-1": 230, "symmetry": "B1u", "allowed_in": "neither Raman nor infrared", "gruneisen_parameter": 1.76, "slope_cm-1_per_GPa": 3.7, "kinetic_energy_and_motion": "Zr 99%"}, {"frequency_cm-1": 232, "symmetry": "A2g", "allowed_in": "neither Raman nor infrared", "gruneisen_parameter": 1.69, "slope_cm-1_per_GPa": 3.6, "kinetic_energy_and_motion": "Zr 94%"}, {"frequency_cm-1": 310, "symmetry": "A2u", "allowed_in": "infrared", "gruneisen_parameter": 0.96, "slope_cm-1_per_GPa": 2.7, "kinetic_energy_and_motion": "Si 90%; stretches Zr–Si"}, {"frequency_cm-1": 335, "symmetry": "B1u", "allowed_in": "neither Raman nor infrared", "gruneisen_parameter": 1.03, "slope_cm-1_per_GPa": 3.2, "kinetic_energy_and_motion": "Si 77%, Zr 23%; stretches Zr–Si"}, {"frequency_cm-1": 341, "symmetry": "E2u", "allowed_in": "neither Raman nor infrared", "gruneisen_parameter": 1.07, "slope_cm-1_per_GPa": 3.4, "kinetic_energy_and_motion": "Si 92%; stretches Zr–Si"}, {"frequency_cm-1": 362, "symmetry": "E1u", "allowed_in": "infrared", "gruneisen_parameter": 1.0, "slope_cm-1_per_GPa": 3.3, "kinetic_energy_and_motion": "Si 83%, Zr 17%; stretches Zr–Si"}], "bulk_modulus_GPa": 108, "percent_change_of_axes_for_1_percent_of_volume": {"a": 0.31, "c": 0.37}}, "ground_state": {"method": "r²SCAN", "program": "dft", "energy_above_hull_meV_per_atom": 0, "magnetic_order": "none"}, "notes_on_the_results": {"notes": ["If it's really a metal, free electrons largely hide the infrared lines.", "A separate calculation of its harmonic spectrum, by frozen waves, found no imaginary mode at its own wavevectors."]}, "run_times": {"this_property": ["r²SCAN relaxation in a fixed cell, 5 runs (18 atoms, 324 k-points): from 13 s (1 step) to 44 s (3 steps) on 16 vCPUs (Intel Xeon), summing to 2.3 min.", "r²SCAN DFPT Γ-point phonons with their ground state, 3 runs (18 atoms, 324 k-points): 42 to 99 min each on 16 vCPUs (Intel Xeon), summing to 3.1 h.", "Together these used 50 vCPU-hours."]}}